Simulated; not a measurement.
{"series": "Scattering at the faces of CuAl2 (θ phase), with one adsorbed F in the cell", "what_changes": "the face", "about": "These values are gathered from the members' own records, and the series may have further members that aren't given here. A pair of members is compared in the methods that have both. The methods disagree on it if two put it in opposite orders, each by more than any stated margin, and it's otherwise too close to tell if one is within that margin. Signs are counted likewise. A percentage is null where the mean size is within the margin. Agreement between methods doesn't show that they're right.", "quantities": [{"quantity": "the defect's cross-section, in Å²", "methods_and_checks": ["Plane-wave PAW DFT in the DFT code gave the probabilities with which the face reflects each Bloch state at the Fermi level of a half-infinite crystal into each other one. Boltzmann's equation then gave what that costs a current along the face, with the crystal's own band velocities and one mean free path for all states. Nothing is fitted. Structures were relaxed in r²SCAN (with rVV10 under a sheet), in cells about 1 nm wide, but for steps and ordered layers. A learned potential first relaxed any defects and roughness, and annealed or melted any cover that was laid at random, which may have ordered. All methods share those structures. Faces and their endings were chosen by their geometry, and not by their energies. drift_lost is 0 for a face that keeps every electron's velocity along it, and 1 for a diffuse one, and it passes 1 where electrons are turned back. One minus it is the specularity that gives a thick film the same resistivity under Fuchs' boundary condition on this crystal's own Fermi surface. That isn't the one that the free-electron formula would fit, nor the share that keeps its wavevector. The added resistivity times the thickness is for one such face on a film that is much thicker than the mean free path, and doesn't depend on that path. Both are means over the current's directions in the face, unless one is named. A point defect's cross-section is the rise in drift_lost over the flat bare face's, times the area for each defect. The atoms are frozen. Left out are roughness on scales beyond the cell, any conduction by surface states or by a covering layer itself, collisions while an electron lingers at the face, and a thin film's own quantised bands. This method missed its lab check. The main method differed from 14 measured rises in resistivity of thin single-crystal films, of 6 elemental metals, by a factor of 1.8 on average (all too low), with a guessed roughness or cover and the other face diffuse. In the one magnet it was over fourfold too low. It differed from 12 measured effects of covering or roughening a face by a factor of 2.0 on average, and on differences between one metal's covers did hardly better than predicting none. Nearly all of those measurements are from one laboratory. No compound has a firm check. Earlier calculations of scattering at faces missed too. For adsorbates in eight small cells, a cutoff of 570 eV, a thicker slab and a denser self-consistent mesh each moved drift_lost by at most 1.5%, four times the summed k-points by at most 3% (but one bare face's by 7%), and a deeper and finer relaxation by at most 6%. Cells 1.5 times as wide moved it by at most 3% for four rough faces and by +13% for an oxidised one, and raised four lone adsorbates' cross-sections by 0 to 23%. A smearing of 0.2 eV can itself change a face's reflections. Quantum wave packets, in tight-binding models fitted to DFT, were run on wide unrelaxed films 4 to 10 nm thick, with a lifetime of 15 fs. Their rise over the bulk's resistivity was the following multiple of this model's for the same finite film: 1.07 to 1.4 for rough Cu(111) and Cu(100), 1.4 to 1.6 for rough Rh(111), 1.6 to 2.4 for rough Mo(100), 0.8 to 0.9 for flat Cu(111), 1.2 to 1.3 for flat Rh(111), and 1.6 to 1.9 for flat Mo(100). On flat Cu(100) they gave a rise of 2 to 4%, where this model gives under 0.5%."], "members": [{"member": "CuAl2(110), ending in Al that lies 1.35 Å above the next layer, of Al (cut 1)", "note": "It has one in each 163 Å².", "r²SCAN": 15.9, "PBEsol": 14.6, "LAK": 15.4}, {"member": "CuAl2(100), ending in Al that lies 1.09 Å above the next layer, of Al", "note": "It has one in each 115 Å². In this cell the flat bare face is reconstructed, with its outermost atoms 0.49 Å rms off the crystal's period. It may differ in another cell or when warm.", "r²SCAN": 0.6, "PBEsol": -0.3, "LAK": 0.8}, {"member": "CuAl2(001), ending in Al", "note": "It has one in each 144 Å².", "r²SCAN": 14.1, "PBEsol": 15.9, "LAK": 14.1}], "agreement": {"margin": 1.5, "all methods": {"on_each_member's_sign": {"agree": 2, "disagree": 0, "too_close_to_tell": 1}, "on_each_pair's_order": {"agree": 2, "disagree": 0, "too_close_to_tell": 1}}, "PBEsol against r²SCAN": {"on_each_member's_sign": {"agree": 2, "disagree": 0, "too_close_to_tell": 1}, "on_each_pair's_order": {"agree": 2, "disagree": 0, "too_close_to_tell": 1}, "mean_difference": -0.133, "mean_absolute_difference_as_percent_of_the_mean_size": 13.1, "mean_absolute_difference_in_changes_between_members_as_percent_of_their_mean_size": 20.3}, "LAK against r²SCAN": {"on_each_member's_sign": {"agree": 2, "disagree": 0, "too_close_to_tell": 1}, "on_each_pair's_order": {"agree": 2, "disagree": 0, "too_close_to_tell": 1}, "mean_difference": -0.1, "mean_absolute_difference_as_percent_of_the_mean_size": 2.3, "mean_absolute_difference_in_changes_between_members_as_percent_of_their_mean_size": 4.6}}}, {"quantity": "the rise in resistivity times thickness for one defect on each nm², in µΩ cm nm", "methods_and_checks": ["Plane-wave PAW DFT in the DFT code gave the probabilities with which the face reflects each Bloch state at the Fermi level of a half-infinite crystal into each other one. Boltzmann's equation then gave what that costs a current along the face, with the crystal's own band velocities and one mean free path for all states. Nothing is fitted. Structures were relaxed in r²SCAN (with rVV10 under a sheet), in cells about 1 nm wide, but for steps and ordered layers. A learned potential first relaxed any defects and roughness, and annealed or melted any cover that was laid at random, which may have ordered. All methods share those structures. Faces and their endings were chosen by their geometry, and not by their energies. drift_lost is 0 for a face that keeps every electron's velocity along it, and 1 for a diffuse one, and it passes 1 where electrons are turned back. One minus it is the specularity that gives a thick film the same resistivity under Fuchs' boundary condition on this crystal's own Fermi surface. That isn't the one that the free-electron formula would fit, nor the share that keeps its wavevector. The added resistivity times the thickness is for one such face on a film that is much thicker than the mean free path, and doesn't depend on that path. Both are means over the current's directions in the face, unless one is named. A point defect's cross-section is the rise in drift_lost over the flat bare face's, times the area for each defect. The atoms are frozen. Left out are roughness on scales beyond the cell, any conduction by surface states or by a covering layer itself, collisions while an electron lingers at the face, and a thin film's own quantised bands. This method missed its lab check. The main method differed from 14 measured rises in resistivity of thin single-crystal films, of 6 elemental metals, by a factor of 1.8 on average (all too low), with a guessed roughness or cover and the other face diffuse. In the one magnet it was over fourfold too low. It differed from 12 measured effects of covering or roughening a face by a factor of 2.0 on average, and on differences between one metal's covers did hardly better than predicting none. Nearly all of those measurements are from one laboratory. No compound has a firm check. Earlier calculations of scattering at faces missed too. For adsorbates in eight small cells, a cutoff of 570 eV, a thicker slab and a denser self-consistent mesh each moved drift_lost by at most 1.5%, four times the summed k-points by at most 3% (but one bare face's by 7%), and a deeper and finer relaxation by at most 6%. Cells 1.5 times as wide moved it by at most 3% for four rough faces and by +13% for an oxidised one, and raised four lone adsorbates' cross-sections by 0 to 23%. A smearing of 0.2 eV can itself change a face's reflections. Quantum wave packets, in tight-binding models fitted to DFT, were run on wide unrelaxed films 4 to 10 nm thick, with a lifetime of 15 fs. Their rise over the bulk's resistivity was the following multiple of this model's for the same finite film: 1.07 to 1.4 for rough Cu(111) and Cu(100), 1.4 to 1.6 for rough Rh(111), 1.6 to 2.4 for rough Mo(100), 0.8 to 0.9 for flat Cu(111), 1.2 to 1.3 for flat Rh(111), and 1.6 to 1.9 for flat Mo(100). On flat Cu(100) they gave a rise of 2 to 4%, where this model gives under 0.5%."], "members": [{"member": "CuAl2(110), ending in Al that lies 1.35 Å above the next layer, of Al (cut 1)", "note": "It has one in each 163 Å².", "r²SCAN": 2.08, "PBEsol": 1.83, "LAK": 2.07}, {"member": "CuAl2(100), ending in Al that lies 1.09 Å above the next layer, of Al", "note": "It has one in each 115 Å². In this cell the flat bare face is reconstructed, with its outermost atoms 0.49 Å rms off the crystal's period. It may differ in another cell or when warm.", "r²SCAN": 0.09, "PBEsol": -0.04, "LAK": 0.11}, {"member": "CuAl2(001), ending in Al", "note": "It has one in each 144 Å².", "r²SCAN": 2.8, "PBEsol": 3.02, "LAK": 2.84}], "agreement": {"margin": 0.2, "all methods": {"on_each_member's_sign": {"agree": 2, "disagree": 0, "too_close_to_tell": 1}, "on_each_pair's_order": {"agree": 3, "disagree": 0}}, "PBEsol against r²SCAN": {"on_each_member's_sign": {"agree": 2, "disagree": 0, "too_close_to_tell": 1}, "on_each_pair's_order": {"agree": 3, "disagree": 0}, "mean_difference": -0.0533, "mean_absolute_difference_as_percent_of_the_mean_size": 12.1, "mean_absolute_difference_in_changes_between_members_as_percent_of_their_mean_size": 17.3}, "LAK against r²SCAN": {"on_each_member's_sign": {"agree": 2, "disagree": 0, "too_close_to_tell": 1}, "on_each_pair's_order": {"agree": 3, "disagree": 0}, "mean_difference": 0.0167, "mean_absolute_difference_as_percent_of_the_mean_size": 1.4, "mean_absolute_difference_in_changes_between_members_as_percent_of_their_mean_size": 1.8}}}]}